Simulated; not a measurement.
{"formula": "La6Pd13Zn4", "space_group": "Im-3m", "property": "phonon spectrum", "method": {"name": "harmonic phonons by finite displacements in r²SCAN", "program": "The DFT code for the forces and phonopy 4.13 for the interpolation, with our own scripts for the force constants and sums", "known_error": "In our tests on crystals that r²SCAN makes metals without moments, the entropy at 298 K was typically 2% from the measured one and at worst 13% too low (13 crystals), the highest optical frequency at Γ, without any longitudinal shift, typically 4% and at worst 14% (14), and the zone's boundary wasn't tested."}, "notes": ["The force constants are from frozen waves at 3 distinct wavevectors, on a superlattice that is at least 16 Å across.", "The electrons are smeared by 0.15 eV, which weakens any anomaly that comes from the Fermi surface.", "The sums over the modes are given whether or not the crystal survives to each temperature, and leave out anharmonicity, thermal expansion and the electrons' part.", "The k-points can move a metal's low modes far: in our tests a denser mesh raised one by half in one metal, and made a large imaginary one real in another.", "An instability that the Fermi surface causes between the calculated wavevectors could be missed, as could a weak one to a uniform strain.", "The Debye temperature is that of a Debye spectrum with the same mean frequency, and can lie far from the usual one, which rests on the sound waves.", "The dispersion's lines are in the reciprocal axes of the conventional cell, and run from Γ up to the wave that doubles the primitive cell. A point with * is interpolated, which is least sure for the lowest branches, and can make a real mode imaginary."], "caution": "Some of these results are doubtful; see the notes after them.", "structure": {"cell": {"a": 9.713}, "sites": [["La", "12e", 0.3046, 0, 0], ["Pd", "2a", 0, 0, 0], ["Pd", "24h", 0, 0.3286, 0.3286], ["Zn", "8c", 0.25, 0.25, 0.25]], "relaxed_in": "r²SCAN", "starting_structure": "a calculated one from the Materials Project"}, "values": {"has_imaginary_modes": null, "highest_frequency_cm-1": 195, "optical_frequencies_at_gamma_cm-1": [8, 58, 58, 58, 65, 65, 65, 68, 68, 73, 73, 73, 77, 77, 77, 77, 78, 78, 78, 80, 80, 80, 85, 97, 97, 97, 97, 97, 97, 104, 104, 104, 104, 104, 110, 113, 113, 113, 119, 119, 119, 124, 124, 131, 131, 131, 146, 151, 151, 151, 152, 152, 152, 156, 156, 156, 158, 158, 173, 173, 173, 185, 185, 185, 190, 190], "frequencies_at_zone_boundary_cm-1": {"N": [35, 38, 43, 49, 51, 58, 59, 60, 61, 64, 68, 70, 72, 73, 74, 76, 80, 80, 80, 80, 87, 89, 89, 89, 91, 97, 98, 98, 99, 100, 100, 102, 102, 105, 106, 107, 108, 108, 108, 108, 112, 113, 115, 115, 120, 120, 126, 132, 136, 138, 139, 140, 141, 142, 143, 148, 152, 156, 166, 167, 168, 173, 176, 180, 186, 186, 187, 188, 192], "H": [55, 55, 55, 63, 63, 63, 64, 64, 64, 64, 64, 76, 76, 76, 76, 80, 80, 80, 85, 85, 85, 87, 87, 87, 93, 93, 93, 96, 96, 106, 106, 106, 108, 108, 108, 109, 111, 111, 111, 113, 113, 116, 116, 116, 117, 117, 117, 118, 118, 127, 127, 127, 133, 133, 133, 154, 165, 167, 167, 172, 172, 172, 173, 173, 173, 176, 195, 195, 195]}, "dispersion_cm-1": {"(ζ, 0, 0)": {"ζ = 0": [0, 0, 0, 8, 58, 58, 58, 65, 65, 65, 68, 68, 73, 73, 73, 77, 77, 77, 77, 78, 78, 78, 80, 80, 80, 85, 97, 97, 97, 97, 97, 97, 104, 104, 104, 104, 104, 110, 113, 113, 113, 119, 119, 119, 124, 124, 131, 131, 131, 146, 151, 151, 151, 152, 152, 152, 156, 156, 156, 158, 158, 173, 173, 173, 185, 185, 185, 190, 190], "ζ = 1/2*": [36, 36, 48, 57, 60, 61, 61, 61, 64, 64, 67, 69, 70, 70, 70, 75, 78, 78, 79, 82, 83, 83, 86, 87, 87, 89, 90, 90, 97, 102, 102, 103, 104, 106, 107, 108, 108, 109, 113, 114, 114, 117, 118, 118, 120, 126, 126, 126, 133, 135, 135, 140, 140, 141, 144, 146, 155, 159, 167, 167, 169, 173, 175, 175, 181, 184, 190, 190, 193], "ζ = 1": [55, 55, 55, 63, 63, 63, 64, 64, 64, 64, 64, 76, 76, 76, 76, 80, 80, 80, 85, 85, 85, 87, 87, 87, 93, 93, 93, 96, 96, 106, 106, 106, 108, 108, 108, 109, 111, 111, 111, 113, 113, 116, 116, 116, 117, 117, 117, 118, 118, 127, 127, 127, 133, 133, 133, 154, 165, 167, 167, 172, 172, 172, 173, 173, 173, 176, 195, 195, 195]}, "(ζ, ζ, 0)": {"ζ = 0": [0, 0, 0, 8, 58, 58, 58, 65, 65, 65, 68, 68, 73, 73, 73, 77, 77, 77, 77, 78, 78, 78, 80, 80, 80, 85, 97, 97, 97, 97, 97, 97, 104, 104, 104, 104, 104, 110, 113, 113, 113, 119, 119, 119, 124, 124, 131, 131, 131, 146, 151, 151, 151, 152, 152, 152, 156, 156, 156, 158, 158, 173, 173, 173, 185, 185, 185, 190, 190], "ζ = 1/4*": [19, 25, 32, 48, 54, 60, 61, 62, 64, 65, 65, 65, 68, 72, 73, 76, 76, 77, 78, 79, 80, 83, 85, 85, 86, 88, 93, 95, 98, 99, 99, 102, 103, 106, 106, 107, 107, 110, 111, 113, 114, 115, 117, 119, 121, 126, 129, 134, 137, 137, 142, 144, 145, 146, 146, 150, 152, 156, 162, 164, 165, 173, 176, 177, 185, 186, 187, 188, 191], "ζ = 1/2": [35, 38, 43, 49, 51, 58, 59, 60, 61, 64, 68, 70, 72, 73, 74, 76, 80, 80, 80, 80, 87, 89, 89, 89, 91, 97, 98, 98, 99, 100, 100, 102, 102, 105, 106, 107, 108, 108, 108, 108, 112, 113, 115, 115, 120, 120, 126, 132, 136, 138, 139, 140, 141, 142, 143, 148, 152, 156, 166, 167, 168, 173, 176, 180, 186, 186, 187, 188, 192]}, "(ζ, ζ, ζ)": {"ζ = 0": [0, 0, 0, 8, 58, 58, 58, 65, 65, 65, 68, 68, 73, 73, 73, 77, 77, 77, 77, 78, 78, 78, 80, 80, 80, 85, 97, 97, 97, 97, 97, 97, 104, 104, 104, 104, 104, 110, 113, 113, 113, 119, 119, 119, 124, 124, 131, 131, 131, 146, 151, 151, 151, 152, 152, 152, 156, 156, 156, 158, 158, 173, 173, 173, 185, 185, 185, 190, 190], "ζ = 1/2*": [49, 49, 49, 49, 49, 49, 57, 57, 60, 60, 60, 67, 67, 67, 81, 81, 81, 81, 81, 86, 90, 90, 90, 93, 93, 93, 93, 93, 99, 99, 99, 100, 100, 100, 104, 109, 109, 109, 113, 113, 113, 115, 115, 115, 119, 127, 127, 127, 132, 141, 141, 143, 143, 143, 145, 146, 146, 146, 167, 167, 167, 182, 182, 182, 184, 184, 187, 187, 187], "ζ = 1": [55, 55, 55, 63, 63, 63, 64, 64, 64, 64, 64, 76, 76, 76, 76, 80, 80, 80, 85, 85, 85, 87, 87, 87, 93, 93, 93, 96, 96, 106, 106, 106, 108, 108, 108, 109, 111, 111, 111, 113, 113, 116, 116, 116, 117, 117, 117, 118, 118, 127, 127, 127, 133, 133, 133, 154, 165, 167, 167, 172, 172, 172, 173, 173, 173, 176, 195, 195, 195]}}, "density_of_states": {"bin_width_cm-1": 10, "percent_of_modes": [0, 0, 1, 1, 2, 6, 8, 9, 10, 6, 13, 10, 3, 6, 6, 2, 4, 5, 5, 2]}, "mean_frequency_cm-1": 110, "mean_frequency_by_element_cm-1": {"La": 98, "Pd": 108, "Zn": 136}, "debye_temperature_of_the_mean_frequency_K": 212, "widest_gap_cm-1": 0, "zero_point_energy_meV_per_atom": 20.5, "vibrational_free_energy_meV_per_atom": {"50 K": 19, "100 K": 13, "200 K": -14, "298 K": -53, "600 K": -218, "1000 K": -495}, "vibrational_entropy_J_per_K_mol_atoms": {"50 K": 6.6, "100 K": 18.0, "200 K": 33.3, "298 K": 42.9, "600 K": 60.1, "1000 K": 72.8}, "isochoric_heat_capacity_J_per_K_mol_atoms": {"50 K": 12.1, "100 K": 20.0, "200 K": 23.5, "298 K": 24.3, "600 K": 24.8, "1000 K": 24.9}, "isochoric_specific_heat_at_298_K_J_per_g_K": 0.225, "mean_on_site_force_constant_N_per_m": {"La": 86, "Pd": 84, "Zn": 78}, "rms_displacement_along_one_axis_at_298_K_Å": null, "rms_displacement_along_one_axis_at_0_K_Å": null}, "ground_state": {"method": "r²SCAN", "program": "dft", "energy_above_hull_meV_per_atom": 0, "magnetic_order": "none"}, "notes_on_the_results": {"notes": ["The zone's boundary is listed only where a wave doubles the cell. The softest mode there has 70% of its kinetic energy on Pd and 23% on La, and moves the atoms mostly across the wavevector. Pd moves furthest.", "The spectrum has no gap wider than 6 cm⁻¹.", "A mode at Γ or on the zone's boundary is too soft, beside the calculation's noise, to be sure of its frequency or that it's real, so the displacements are unsettled and may be far off, and the sums at 50 to 200 K are less sure than the rest."]}, "run_times": {"this_property": ["r²SCAN single point (23 atoms, 6×6×6 k-mesh): 48 s on 4 vCPUs (AMD EPYC).", "r²SCAN single point, 20 runs: from 83 s (23 atoms, 6×6×6 k-mesh) to 4.6 min (46 atoms, 108 k-points) on 16 vCPUs (AMD EPYC), summing to 68 min.", "phonopy, phonon spectrum and thermal properties from given force constants (23 atoms): 1 s on 4 vCPUs (Intel Xeon).", "phonopy, phonon density of states from given force constants (23 atoms): 1 s on 4 vCPUs (Intel Xeon).", "phonopy, phonon dispersion from given force constants (23 atoms): 1 s on 4 vCPUs (Intel Xeon).", "Together these used 18 vCPU-hours."]}}